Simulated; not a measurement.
{"formula": "DyPS4", "space_group": "I4_1/acd", "property": "lattice thermal conductivity", "of": {"temperature_K": 600}, "method": {"name": "the phonons' Boltzmann equation with three-phonon, four-phonon and isotope scattering, and wave-like tunnelling between branches, on forces from r²SCAN", "program": "Our DFT code, phono3py 4.13 and FourPhonon 1.3, with our own scripts for the force constants", "known_error": "In our test of r²SCAN near 300 K on 7 crystals with such strongly damped phonons, it was typically a factor of 1.4 from the measured value, and mostly too low."}, "notes": ["The conductivity is a mean over directions, for the perfect lattice as it is at 0 K, whether or not that survives to this temperature.", "The force constants were fitted to the forces in 30 randomly displaced supercells, with Born charges found by perturbation theory in our DFT code with r²SCAN.", "The strongest bonds set the cubic forces' share, which says little of a loosely held atom.", "The carriers' medians are weighted by the heat that each mode carries, and that of the free path needn't be the product of the other two. These medians follow whichever modes still carry the heat, so more scattering can raise them.", "Branches are counted from the lowest at each wavevector.", "The phonons' mesh has 150 wavevectors, and a listed mode's share of the heat is that of all its equivalent wavevectors together. The modes nearest Γ also stand for the longer waves that the mesh misses, so their shares, and those of the lowest frequencies, depend on the mesh.", "Tunnelling between branches is in the conductivity, and is left out of the shares of the heat and of the medians.", "The 4f levels of Dy, which scatter phonons and hold heat in a real crystal, are left out.", "An element's sites are numbered in the order in which the structure lists them.", "Wavevectors q are in the reciprocal axes of the conventional cell.", "Our tests of these vibrations against measurement had no crystal with a partly filled 4f shell in the core.", "The remaining notes are on the crystal's structure and ground state.", "Dy is calculated as trivalent, with its 4f electrons held in the core, so their moment and levels are left out. Its PAW file is pslibrary's, regenerated with an added f projector that was set by agreement with VASP.", "The gap in r²SCAN is usually too narrow, but the 4f levels that are left out, above all Pr's and Tb's, can really lie inside a wide gap, and make the real one narrower still."], "caution": "Some of these results are doubtful; see the notes after them.", "structure": {"origin_choice": 2, "cell": {"a": 10.723, "c": 19.05}, "sites": [["Dy", "8a", 0, 0.25, 0.375], ["Dy", "8b", 0, 0.25, 0.125], ["P", "16e", 0.0376, 0, 0.25], ["S", "32g", 0.0661, 0.0042, 0.8394], ["S", "32g", 0.0878, 0.1134, 0.0033]], "relaxed_in": "r²SCAN", "starting_structure": "a measured one from the Crystallography Open Database"}, "values": {"conductivity_W_per_m_K": 0.87, "conductivity_by_axis_W_per_m_K": {"a": 0.84, "b": 0.84, "c": 0.92}, "isotopically_pure_conductivity_W_per_m_K": 0.87, "conductivity_in_100_nm_grains_W_per_m_K": 0.7, "conductivity_by_axis_within_one_100_nm_grain_W_per_m_K": {"a": 0.68, "b": 0.68, "c": 0.76}, "frequency_below_which_heat_is_carried_in_100_nm_grains_cm-1": {"50%": 35, "90%": 81}, "percent_of_heat_by_the_lowest_three_branches_in_100_nm_grains": 76, "lattice_thermal_diffusivity_mm2_per_s": 0.5, "isochoric_heat_capacity_MJ_per_m3_K": 1.74, "heat_carriers": {"median_free_path_nm": 27, "median_speed_km_per_s": 2.4, "median_lifetime_ps": 9.2, "percent_of_heat_capacity_that_carries_half_the_heat": 0.24}, "frequency_below_which_heat_is_carried_cm-1": {"50%": 29, "90%": 60}, "percent_of_heat_by_frequency_cm-1": {"0 to 20": 22, "20 to 40": 52, "40 to 60": 15, "60 to 80": 3, "80 to 100": 2, "100 to 120": 1, "over 120": 5}, "percent_of_heat_by_branch": {"1": 29, "2": 25, "3": 28, "4": 3, "5": 2, "6": 1, "7 to 144": 13}, "modes_that_carry_the_most_heat": [{"branch": 1, "at": "q = (1/5, 0, 0)", "equivalent_wavevectors": 4, "frequency_cm-1": 16, "speed_km_per_s": 2.4, "lifetime_ps": 53, "percent_of_heat": 10.0}, {"branch": 3, "at": "q = (1/5, 0, 1/3)", "equivalent_wavevectors": 8, "frequency_cm-1": 38, "speed_km_per_s": 4.0, "lifetime_ps": 7.0, "percent_of_heat": 6.2}, {"branch": 3, "at": "q = (1/5, 0, 0)", "equivalent_wavevectors": 4, "frequency_cm-1": 26, "speed_km_per_s": 4.0, "lifetime_ps": 11, "percent_of_heat": 6.0}, {"branch": 2, "at": "q = (1/5, 0, 0)", "equivalent_wavevectors": 4, "frequency_cm-1": 16, "speed_km_per_s": 2.6, "lifetime_ps": 26, "percent_of_heat": 5.7}, {"branch": 1, "at": "q = (1/5, 0, 1/3)", "equivalent_wavevectors": 8, "frequency_cm-1": 21, "speed_km_per_s": 2.3, "lifetime_ps": 18, "percent_of_heat": 5.3}, {"branch": 3, "at": "q = (1/5, 1/5, 0)", "equivalent_wavevectors": 4, "frequency_cm-1": 37, "speed_km_per_s": 3.8, "lifetime_ps": 13, "percent_of_heat": 5.2}, {"branch": 3, "at": "q = (0, 0, 1/3)", "equivalent_wavevectors": 2, "frequency_cm-1": 29, "speed_km_per_s": 4.9, "lifetime_ps": 14, "percent_of_heat": 5.0}, {"branch": 2, "at": "q = (1/5, 0, 1/3)", "equivalent_wavevectors": 8, "frequency_cm-1": 22, "speed_km_per_s": 2.5, "lifetime_ps": 12, "percent_of_heat": 4.0}], "heat_capacity_weighted_anharmonic_linewidth_percent_of_frequency": 6.8, "cubic_forces_at_classical_thermal_displacements_percent_of_harmonic": 23, "four_phonon_percent_of_heat_carrying_phonons_scattering": 11, "tunnelling_percent_of_conductivity": 34}, "ground_state": {"method": "r²SCAN", "program": "our DFT code", "energy_above_hull_meV_per_atom": 0, "magnetic_order_without_4f_moments": "none"}, "notes_on_the_results": {"notes": ["The conductivity would be 10% higher without four-phonon scattering, and 1% higher in the relaxation-time approximation.", "Our own correction for the longest sound waves, which phono3py's mesh samples poorly, gives 15% of the conductivity.", "The grains' walls are taken to scatter every phonon. The conductivity in grains includes 0.29 W/(m K) of tunnelling, which was calculated again with the walls' scattering added to the modes' widths. The values by axis within one grain include tunnelling.", "Tunnelling isn't calculated again for the mean values without four-phonon scattering and with one isotope of each element, but is held at 0.29 W/(m K).", "By the fitted force constants, the lowest optical mode at Γ is 53 cm⁻¹, moving the atoms mostly perpendicular to c, with 74% of its kinetic energy on Dy (50% on Dy2 and 25% on Dy1) and 21% on S (11% on S2); and the lowest mode of the waves that double the cell, at the zone-boundary point q = (0, 0, 1), is 34 cm⁻¹, moving the atoms mostly perpendicular to c, with 61% of its kinetic energy on Dy (31% on Dy2 and 30% on Dy1) and 34% on S (21% on S2 and 12% on S1). Under 40 cm⁻¹ the fit can be off by tens of cm⁻¹, and can hide a weak instability. A mode can be low because its atoms are heavy, so these shares needn't show which atom is held most loosely.", "At 600 K its phonons are strongly damped. Heat then also shifts their frequencies, which is left out, and can change the value by a third or more.", "A separate calculation of its harmonic spectrum, by frozen waves, found no imaginary mode at its own wavevectors."]}, "run_times": {"this_property": ["Drawing of randomly displaced supercells: 3 s on 4 vCPUs (AMD EPYC).", "Our DFT code, r²SCAN single point, 34 runs: from 19 s (144 atoms, 2 k-points) to 1.9 min (240 atoms, 4 k-points) on 16 vCPUs (AMD EPYC), summing to 31 min.", "Our DFT code, r²SCAN DFPT permittivity and Born charges with their ground state (48 atoms, 16 k-points, 16-point k-mesh for the field's response in a reduced basis): 7.7 min on 16 vCPUs (AMD EPYC).", "phono3py and FourPhonon, phonon Boltzmann transport with three-phonon scattering and randomly sampled four-phonon processes, after a fit of force constants to given forces (48 atoms, 150 three-phonon q-points): 13 min on 16 vCPUs (AMD EPYC).", "Together these used 14 vCPU-hours."]}}